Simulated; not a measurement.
{"formula": "SnGeO4", "space_group": "Cmmm", "property": "vacancy", "of": {"defect": "Sn vacancy", "charge": 0}, "method": {"name": "r²SCAN supercell, relaxed in a fixed cell", "program": "dft", "known_error": "In 25 pure metals the vacancy's energy was 0.3 eV from the measured one on average and up to 1.1 eV off, and five vacancies other than O's in compounds with a gap were 0.2 to 1.1 eV too low; no alloy or metallic compound was checked, and of magnetic compounds only two oxides, whose O vacancies were 0.3 and 0.9 eV too high."}, "notes": ["It is in a supercell of 96 atoms that repeats every 11.0 Å.", "In the compound the chemical potential of Sn is at most its element's, and wherever it is lower, the vacancy costs less by as much.", "Only the neutral defect was calculated, though in a crystal with a gap a charged one may cost less.", "The values leave out spin–orbit coupling.", "The remaining notes are on the crystal's structure and ground state.", "The gap of an oxide of Zn, Cd, In or tetravalent Sn in r²SCAN is often half the real one."], "caution": "Some of these results are doubtful; see the notes after them.", "values": {"formation_energy_with_its_atom_put_in_its_element_eV": 11.04, "element_as": "grey Sn (space group Fd-3m)", "change_of_net_moment_muB": 0.0}, "structure": {"cell": {"a": 6.428, "b": 6.544, "c": 3.043}, "sites": [["Sn", "2a", 0, 0, 0], ["Ge", "2c", 0.5, 0, 0.5], ["O", "4h", 0.2084, 0, 0.5], ["O", "4i", 0, 0.3166, 0]], "relaxed_in": "r²SCAN", "starting_structure": "a calculated one from the Open Quantum Materials Database"}, "ground_state": {"method": "r²SCAN", "program": "dft", "energy_above_hull_meV_per_atom": 51, "magnetic_order": "none"}, "notes_on_the_results": {"notes": ["With no atom moved, it would take 13.91 eV in a run without spin, and perhaps far less with spin.", "Relaxing moves the nearest atoms: 6 O by between 0.92 Å inwards and 0.06 Å outwards. That counts only the distance from the site, and the whole move is up to 1.69 Å. The distances that shorten by 0.4 Å or more, to under 3.6 Å, are 2 O–O from 2.90 to 1.45 Å, 2 O–Sn from 3.68 to 3.14 Å, 2 Ge–O from 4.12 to 2.88 Å, 1 O–O from 3.04 to 2.41 Å, 1 O–O from 3.33 to 2.51 Å, 1 O–O from 4.14 to 2.96 Å and 1 more, which may include new bonds.", "The crystal's gap in r²SCAN is 1.83 eV, and the vacancy leaves 2.0 electrons in it, about 0.4 eV above the valence band. Further filled levels lie up to about 0.2 eV above the valence band.", "A learned potential (PET-OMat) gave DFT its first guess. It also pushed the atoms around this vacancy to look for other minima, and the lowest that it reached in that way led DFT to the form that counts. Such a search can miss a still lower one. Five further starting structures for DFT had a new bond or two between the vacancy's anions. Those gave no clearly lower form. Also relaxed: the same site from a starting structure with bonded anions, 1.26 eV higher (its largest move is O's 0.98 Å and its shortest new contact is O–O at 1.19 Å); the same site from its first guess, 1.31 eV higher (its largest move is Sn's 0.16 Å); the same site from a starting structure with bonded anions, 1.66 eV higher (its largest move is O's 0.95 Å and its shortest new contact is O–O at 1.25 Å); the same site from a starting structure with bonded anions, 5.89 eV higher.", "The remaining notes are on the crystal's structure and ground state.", "The crystal's relaxation began in space group P2/m with 6 atoms in the primitive cell, and ended within 0.03 Å of the higher symmetry of space group Cmmm."]}, "run_times": {"this_property": ["The learned potential PET-OMat, relaxations of a supercell with a vacancy (95 atoms, 1 defect position): 57 s on 16 vCPUs (Intel Xeon).", "r²SCAN relaxation in a fixed cell, 11 runs (9 k-points): from 32 s (95 atoms, 6 steps) to 3.2 min (95 atoms, spin-polarised, 11 steps) on 16 vCPUs (AMD EPYC), summing to 19 min.", "r²SCAN single point, 21 runs (95 atoms): from 18 s (9 k-points) to 5.6 min (9 k-points, spin-polarised) on 16 vCPUs (AMD EPYC), summing to 35 min.", "r²SCAN single point, 2 runs (6 atoms): 6 s (144 k-points) and 8 s (256 k-points) on 4 vCPUs (AMD EPYC).", "Together these used 15 vCPU-hours.", "Its runs, timed or not, include those on the perfect crystal, but not any shared ones behind its element's energy."]}}